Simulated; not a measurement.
{"formula": "RaSrCo2O6", "space_group": "Amm2", "property": "Bader charges", "method": {"name": "r²SCAN+U (U = 2.3 eV on Co), with Bader's analysis of the density", "program": "our DFT code", "known_error": "In our tests on over 100 crystals, our DFT code's and VASP's mean charges of an element differed by 0.01 e in the median, and by about 0.3 e at most, in perchlorates, where our DFT code's match a calculation with all the electrons."}, "notes": ["A Bader charge is not an oxidation state: in a salt it's usually smaller, and in an alloy it also counts how the atoms share the space.", "Our own script averages the atoms' charges, and gives any maximum of the density on a bond between two like atoms of a non-metal or metalloid to those atoms.", "The values leave out spin–orbit coupling.", "The remaining notes are on the crystal's structure and ground state.", "Nearly all the compounds of Ra from which the hull is built are copies of like elements' compounds, so a missing competing phase is likelier than usual.", "In our tests on oxides, the gap in r²SCAN with a U missed measured ones by 0.5 eV on average, and was about as often too wide as too narrow.", "r²SCAN+U can choose the wrong magnetic order, or give one to a crystal that really has none.", "With a U, an order of the d orbitals can distort a crystal far more than it really does."], "caution": "The crystal's structure or ground state is in some doubt; see the notes after the results.", "values": {"mean_charges_e": {"Ra": 1.67, "Sr": 1.7, "Co": 1.6, "O": -1.09}, "mean_basin_volumes_Å3": {"Ra": 24.2, "Sr": 17.8, "Co": 6.5, "O": 12.6}}, "structure": {"cell": {"a": 4.752, "b": 5.643, "c": 9.755}, "sites": [["Ra", "2a", 0, 0, 0], ["Sr", "2b", 0.5, 0, 0.3338], ["Co", "4c", 0.2494, 0, 0.6657], ["O", "2a", 0, 0, 0.5147], ["O", "2b", 0.5, 0, 0.8149], ["O", "4d", 0, 0.2217, 0.7406], ["O", "4e", 0.5, 0.2209, 0.5919]], "relaxed_in": "r²SCAN+U (U = 2.3 eV on Co)", "starting_structure": "a guess, made by putting other elements into another crystal's structure, with its cell estimated from like compounds, by learned potentials and a fit to DFT's volumes"}, "ground_state": {"method": "r²SCAN+U", "program": "our DFT code", "energy_above_hull_meV_per_atom": 38, "magnetic_order": "antiferromagnetic", "kind_of_order_is_decided_in_this_method": false}, "notes_on_the_results": {"notes": ["The remaining notes are on the crystal's structure and ground state.", "The crystal's structure is within 0.1 Å of space group P-6m2.", "The crystal's relaxation began in space group P-6m2 with 10 atoms in the primitive cell, and didn't keep that symmetry.", "The magnetic order is undecided, since the lowest states are too close to rank with confidence.", "The gap depends on the order: in r²SCAN+U and on the same k-points, another state, with a net moment of 2.0 μB per formula unit, has a gap that is 0.10 eV narrower."]}, "run_times": {"this_property": ["Our DFT code, r²SCAN+U single point with Bader charges (20 atoms, 192 k-points, spin-polarised): 2.8 min on 16 vCPUs (Intel Xeon)."]}}